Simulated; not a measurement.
{"formula": "PbBi4Te7", "space_group": "P-3m1", "property": "band gap under pressure", "method": {"name": "r²SCAN+rVV10, from cells of slightly less and more volume with the shape and atoms relaxed, at 0 K", "program": "dft", "known_error": "In our tests of r²SCAN on nine mostly stiff crystals without moments, the gap's dE/d ln V was on average 1.0 eV from the measured one and its dE/dP 7 meV per GPa, though a soft crystal's error per GPa can be many times that."}, "notes": ["Its molecules, chains or layers are only weakly bound to one another, so the modulus, and any slope per GPa, is rough.", "The remaining notes are on the crystal's structure and ground state.", "The ground state's two gaps alone don't show whether spin–orbit coupling has inverted the bands.", "Without spin–orbit coupling, the gap in r²SCAN+rVV10 of a compound of Pb, Bi or Po can be far wider than the real one, as it is in PbTe and Bi₂Te₃.", "With spin–orbit coupling a gap in r²SCAN+rVV10 is usually too narrow, unless the bands are inverted, so it needn't be nearer the real one than the gap without."], "caution": "Some of these results are doubtful; see the notes after them.", "values": {"gap_slope_with_pressure_meV_per_GPa": -111, "gap_slope_with_log_volume_eV": 3.26, "least_direct_gap_slope_with_log_volume_eV": 3.26, "hydrostatic_bulk_modulus_GPa": 29.3}, "structure": {"cell": {"a": 4.423, "c": 24.685}, "sites": [["Pb", "1a", 0, 0, 0], ["Bi", "2d", "1/3", "2/3", 0.1616], ["Bi", "2d", "1/3", "2/3", 0.4179], ["Te", "1b", 0, 0, 0.5], ["Te", "2c", 0, 0, 0.2299], ["Te", "2d", "1/3", "2/3", 0.651], ["Te", "2d", "1/3", "2/3", 0.9207]], "relaxed_in": "r²SCAN+rVV10", "starting_structure": "a calculated one from the Materials Project"}, "ground_state": {"method": "r²SCAN+rVV10", "program": "dft", "energy_above_hull_meV_per_atom": 1, "band_gap_eV": 0.71, "band_gap_with_spin_orbit_eV": 0.06, "magnetic_order": "none"}, "notes_on_the_results": {"notes": ["With 2% less and more volume (steps of 0.02 in ln V), and the shape and atoms relaxed, the pressure changes by +0.65 and −0.52 GPa, which is a bulk modulus of 29.3 GPa. Each 1% of volume changes a by 0.18% and c by 0.64%.", "The r²SCAN+rVV10 gap changes by −63 meV when squeezed and by +67 meV when stretched, so dE/d ln V is 3.26 eV and dE/dP is −111.4 meV per GPa.", "The gap stays direct, so the least direct gap has nearly the same slope.", "Spin–orbit coupling more than halves the gap in r²SCAN+rVV10, so these values, which leave it out, may be far off."]}, "run_times": {"this_property": ["r²SCAN+rVV10 relaxation in a fixed cell, 5 runs (12 atoms, 144 k-points): from 13 s (3 steps) to 23 s (5 steps) on 16 vCPUs (AMD EPYC), summing to 85 s.", "r²SCAN+rVV10 single point with band energies, 3 runs (12 atoms, 98 k-points, bands at 26 k-points): 9 to 13 s each on 16 vCPUs (AMD EPYC), summing to 31 s.", "Together these used 31 vCPU-minutes."]}}